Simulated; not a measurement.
{"formula": "SrSnF4", "space_group": "P4/nmm", "property": "electric field gradients and quadrupole couplings", "method": {"name": "r²SCAN+rVV10", "program": "dft", "known_error": "In our tests on 74 crystals, 83 quadrupole couplings of various elements lay typically 10% from the measured ones, and within 25% four times in five, though small ones can be far off."}, "notes": ["The gradients are for atoms at rest. Vzz is the tensor's principal value of largest size. A coupling is the size of eQVzz/h, for the isotope's tabulated quadrupole moment Q (Stone, IAEA, INDC(NDS)-0833, 2021). A site's number counts its element's sites in the structure's order.", "Spin–orbit coupling is left out, which can move the gradients at and beside Sn. In our tests it moved some heavy elements' by next to nothing, and Bi's in Bi₂Se₃ by over half.", "The remaining notes are on the crystal's structure and ground state.", "The gap of a halide in r²SCAN+rVV10 is typically 25 to 35% too narrow, by our tests."], "caution": "The crystal's structure or ground state is in some doubt; see the notes after the results.", "structure": {"origin_choice": 2, "cell": {"a": 4.232, "c": 10.268}, "sites": [["Sr", "2c", 0.25, 0.25, 0.1224], ["Sn", "2c", 0.25, 0.25, 0.628], ["F", "2a", 0.75, 0.25, 0], ["F", "2c", 0.25, 0.25, 0.8291], ["F", "4f", 0.75, 0.25, 0.303]], "relaxed_in": "r²SCAN+rVV10", "starting_structure": "a calculated one from the Materials Cloud three-dimensional crystals database, as copied in the data set Massive Atomic Diversity"}, "values": {"sites": {"Sr": {"Vzz_1e21_V_per_m2": 3.36, "asymmetry": 0.0, "Vzz_axis": "along c", "isotope": "87Sr", "quadrupole_coupling_size_MHz": 24.8, "highest_NQR_line_MHz": 4.13}, "Sn": {"Vzz_1e21_V_per_m2": -27.7, "asymmetry": 0.0}, "F1": {"Vzz_1e21_V_per_m2": -0.75, "asymmetry": 0.0}, "F2": {"Vzz_1e21_V_per_m2": 8.57, "asymmetry": 0.0}, "F3": {"Vzz_1e21_V_per_m2": 5.77, "asymmetry": 0.36}}}, "ground_state": {"method": "r²SCAN+rVV10", "program": "dft", "energy_above_hull_meV_per_atom": 15, "magnetic_order": "none"}, "notes_on_the_results": {"notes": ["The remaining notes are on the crystal's structure and ground state.", "Learned potentials relaxed some other structures of this formula and put them higher, and DFT didn't calculate them, so one may still be lower."]}, "run_times": {"this_property": ["r²SCAN+rVV10 single point with electric field gradients (12 atoms, 196 k-points): 8 s on 4 vCPUs (AMD EPYC)."]}}